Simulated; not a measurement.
{"formula": "NaLiAg2I4", "space_group": "I-4", "property": "Bader charges", "method": {"name": "r²SCAN+rVV10, with Bader's analysis of the density", "program": "our DFT code", "known_error": "In our tests on over 100 crystals, our DFT code's and VASP's mean charges of an element differed by 0.01 e in the median, and by about 0.3 e at most, in perchlorates, where our DFT code's match a calculation with all the electrons."}, "notes": ["A Bader charge is not an oxidation state: in a salt it's usually smaller, and in an alloy it also counts how the atoms share the space.", "Our own script averages the atoms' charges, and gives any maximum of the density on a bond between two like atoms of a non-metal or metalloid to those atoms.", "The values leave out spin–orbit coupling.", "The remaining notes are on the crystal's structure and ground state.", "r²SCAN+rVV10 puts Cu's and Ag's filled d levels too high, so such a compound's gap is typically 1 to 2 eV too narrow, and can close.", "With spin–orbit coupling a gap in r²SCAN+rVV10 is usually too narrow, so it needn't be nearer the real one than the gap without."], "structure": {"cell": {"a": 6.576, "c": 13.238}, "sites": [["Na", "2a", 0, 0, 0], ["Li", "2c", 0, 0.5, 0.25], ["Ag", "2b", 0, 0, 0.5], ["Ag", "2d", 0, 0.5, 0.75], ["I", "8g", 0.2325, 0.2442, 0.3669]], "relaxed_in": "r²SCAN+rVV10", "starting_structure": "a calculated one from the Alexandria database"}, "values": {"mean_charges_e": {"Na": 0.85, "Li": 0.89, "Ag": 0.34, "I": -0.61}, "mean_basin_volumes_Å3": {"Na": 11.0, "Li": 4.1, "Ag": 25.8, "I": 53.9}}, "ground_state": {"method": "r²SCAN+rVV10", "program": "our DFT code", "energy_above_hull_meV_per_atom": 50, "magnetic_order": "none"}, "run_times": {"this_property": ["Our DFT code, r²SCAN+rVV10 single point with Bader charges (8 atoms, 128 k-points): 47 s on 4 vCPUs (Intel Xeon)."]}}